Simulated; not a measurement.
{"series": "Adatoms on Mo(110) with Ga in a quarter of its top layer", "what_changes": "the adatom", "about": "These values are gathered from the members' own records, and the series may have further members that aren't given here. A pair of members is compared in the methods that have both. The methods disagree on it if two put it in opposite orders, each by more than any stated margin, and it's otherwise too close to tell if one is within that margin. Signs are counted likewise. A percentage is null where the mean size is within the margin. Agreement between methods doesn't show that they're right.", "quantities": [{"quantity": "barrier for hopping, in the easiest direction, in eV", "methods_and_checks": ["Plane-wave PAW in the DFT code. Sites and paths were searched on a learned potential that was corrected to each member's first method, and were converged in every semilocal one, while any hybrid's values are single points. A barrier for hopping is the highest saddle on the lowest route that was found from the adatom's lowest site to a copy of it, less that site's energy. On flat faces, mostly of metals, r²SCAN+rVV10's barriers have a median error of 26% against 87 measurements, which misses our mark of 20%. No strained, capped, alloyed or partly covered metal was among them."], "members": [{"member": "Co", "r²SCAN+rVV10": 0.602, "PBEsol": 0.812, "RPBE": 0.713}, {"member": "Cu", "r²SCAN+rVV10": 0.42, "PBEsol": 0.463, "RPBE": 0.432}, {"member": "Mo", "r²SCAN+rVV10": 1.252, "PBEsol": 1.298, "RPBE": 1.252}, {"member": "Ru", "r²SCAN+rVV10": 0.97, "PBEsol": 1.017, "RPBE": 0.939}, {"member": "W", "r²SCAN+rVV10": 1.522, "PBEsol": 1.552, "RPBE": 1.522}], "agreement": {"margin": 0.02, "all methods": {"on_each_member's_sign": {"agree": 5, "disagree": 0}, "on_each_pair's_order": {"agree": 10, "disagree": 0}}, "PBEsol against r²SCAN+rVV10": {"on_each_member's_sign": {"agree": 5, "disagree": 0}, "on_each_pair's_order": {"agree": 10, "disagree": 0}, "mean_difference": 0.0752, "mean_absolute_difference_as_percent_of_the_mean_size": 7.9, "mean_absolute_difference_in_changes_between_members_as_percent_of_their_mean_size": 12.8}, "RPBE against r²SCAN+rVV10": {"on_each_member's_sign": {"agree": 5, "disagree": 0}, "on_each_pair's_order": {"agree": 10, "disagree": 0}, "mean_difference": 0.0184, "mean_absolute_difference_as_percent_of_the_mean_size": 3.2, "mean_absolute_difference_in_changes_between_members_as_percent_of_their_mean_size": 10.4}}}, {"quantity": "barrier for exchange with a surface atom, in eV", "methods_and_checks": ["Plane-wave PAW in the DFT code. Sites and paths were searched on a learned potential that was corrected to each member's first method, and were converged in every semilocal one, while any hybrid's values are single points. In an exchange the adatom takes a surface atom's place, and that atom becomes the adatom. On flat faces, mostly of metals, r²SCAN+rVV10's barriers have a median error of 26% against 87 measurements, which misses our mark of 20%. No strained, capped, alloyed or partly covered metal was among them."], "members": [{"member": "Co", "r²SCAN+rVV10": 0.83, "PBEsol": 0.65, "RPBE": 0.743}, {"member": "Cu", "r²SCAN+rVV10": 0.949, "PBEsol": 0.908, "RPBE": 0.972}, {"member": "Mo", "r²SCAN+rVV10": 1.139, "PBEsol": 1.036, "RPBE": 1.06}, {"member": "Ru", "r²SCAN+rVV10": 0.892, "PBEsol": 0.816, "RPBE": 0.85}, {"member": "W", "r²SCAN+rVV10": 1.087, "PBEsol": 1.014, "RPBE": 1.035}], "agreement": {"margin": 0.02, "all methods": {"on_each_member's_sign": {"agree": 5, "disagree": 0}, "on_each_pair's_order": {"agree": 10, "disagree": 0}}, "PBEsol against r²SCAN+rVV10": {"on_each_member's_sign": {"agree": 5, "disagree": 0}, "on_each_pair's_order": {"agree": 10, "disagree": 0}, "mean_difference": -0.0946, "mean_absolute_difference_as_percent_of_the_mean_size": 9.7, "mean_absolute_difference_in_changes_between_members_as_percent_of_their_mean_size": 37.9}, "RPBE against r²SCAN+rVV10": {"on_each_member's_sign": {"agree": 5, "disagree": 0}, "on_each_pair's_order": {"agree": 10, "disagree": 0}, "mean_difference": -0.0474, "mean_absolute_difference_as_percent_of_the_mean_size": 5.8, "mean_absolute_difference_in_changes_between_members_as_percent_of_their_mean_size": 31.6}}}, {"quantity": "adsorption energy, in eV", "methods_and_checks": ["Plane-wave PAW in the DFT code. Sites and paths were searched on a learned potential that was corrected to each member's first method, and were converged in every semilocal one, while any hybrid's values are single points. An adsorption energy is from the clean slab and the free atom, and is negative where the atom binds. Against 26 measured adsorption energies of metal atoms, nearly all on metals, r²SCAN+rVV10's median error is 26% (0.53 eV; always guessing the measured median gives 15%), and it binds too strongly in 21. That misses our mark of 10%."], "members": [{"member": "Co", "r²SCAN+rVV10": -3.968, "PBEsol": -4.913, "RPBE": -3.643}, {"member": "Cu", "r²SCAN+rVV10": -3.554, "PBEsol": -3.583, "RPBE": -2.789}, {"member": "Mo", "r²SCAN+rVV10": -4.425, "PBEsol": -5.553, "RPBE": -4.326}, {"member": "Ru", "r²SCAN+rVV10": -5.7, "PBEsol": -6.739, "RPBE": -5.286}, {"member": "W", "r²SCAN+rVV10": -6.044, "PBEsol": -6.952, "RPBE": -5.686}], "agreement": {"margin": 0.02, "all methods": {"on_each_member's_sign": {"agree": 5, "disagree": 0}, "on_each_pair's_order": {"agree": 10, "disagree": 0}}, "PBEsol against r²SCAN+rVV10": {"on_each_member's_sign": {"agree": 5, "disagree": 0}, "on_each_pair's_order": {"agree": 10, "disagree": 0}, "mean_difference": -0.81, "mean_absolute_difference_as_percent_of_the_mean_size": 17.1, "mean_absolute_difference_in_changes_between_members_as_percent_of_their_mean_size": 34.7}, "RPBE against r²SCAN+rVV10": {"on_each_member's_sign": {"agree": 5, "disagree": 0}, "on_each_pair's_order": {"agree": 10, "disagree": 0}, "mean_difference": 0.392, "mean_absolute_difference_as_percent_of_the_mean_size": 8.3, "mean_absolute_difference_in_changes_between_members_as_percent_of_their_mean_size": 21.2}}}]}